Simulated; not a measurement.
{"formula": "NaHg2AlF8", "space_group": "C2/m", "property": "Bader charges", "method": {"name": "r²SCAN, with Bader's analysis of the density", "program": "our DFT code", "known_error": "In our tests on over 100 crystals, our DFT code's and VASP's mean charges of an element differed by 0.01 e in the median, and by about 0.3 e at most, in perchlorates, where our DFT code's match a calculation with all the electrons."}, "notes": ["Sites are numbered by element in the order of the structure's list, and are given only where an element's atoms differ by 0.05 e or more.", "A Bader charge is not an oxidation state: in a salt it's usually smaller, and in an alloy it also counts how the atoms share the space.", "Our own script averages the atoms' charges, and gives any maximum of the density on a bond between two like atoms of a non-metal or metalloid to those atoms.", "The values leave out spin–orbit coupling.", "The remaining notes are on the crystal's structure and ground state.", "The gap of a halide in r²SCAN is typically 25 to 35% too narrow, by our tests.", "With spin–orbit coupling a gap in r²SCAN is usually too narrow, so it needn't be nearer the real one than the gap without."], "values": {"mean_charges_e": {"Na": 0.91, "Hg": 1.37, "Al": 2.64, "F": -0.79}, "charges_of_unlike_sites_e": {"F1": -0.78, "F2": -0.7, "F3": -0.83}, "mean_basin_volumes_Å3": {"Na": 8.8, "Hg": 18.5, "Al": 3.0, "F": 14.8}}, "structure": {"cell": {"a": 7.006, "b": 7.005, "c": 6.833, "beta": 92.64}, "sites": [["Na", "2a", 0, 0, 0], ["Hg", "4i", 0.4572, 0, 0.7433], ["Al", "2c", 0, 0, 0.5], ["F", "4i", 0.2617, 0, 0.4804], ["F", "4i", 0.3082, 0, 0.0294], ["F", "8j", 0.0229, 0.1754, 0.6931]], "relaxed_in": "r²SCAN", "starting_structure": "a calculated one from the Alexandria database"}, "ground_state": {"method": "r²SCAN", "program": "our DFT code", "energy_above_hull_meV_per_atom": 52, "magnetic_order": "none"}, "run_times": {"this_property": ["Our DFT code, r²SCAN single point with Bader charges (12 atoms, 256 k-points): 34 s on 4 vCPUs (Intel Xeon)."]}}